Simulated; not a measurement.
{"formula": "K3Bi2TiTe6", "space_group": "C2/m", "property": "magnetic ground state among collinear orders", "method": {"name": "r²SCAN+rVV10", "program": "dft", "known_error": "On insulators without a U in our tests, it told rightly whether a magnet has a net moment or is an antiferromagnet in 124 of 135, missed measured ordered moments by 0.4 μB on average, and gave an order to 9 of 22 that really have none. Its competing phases and elements may have used any of our builds. Put on one zero, their energies agreed within 0.13 meV per atom in nine of ten, but about one magnetic run in fifty ended in another state."}, "notes": ["The moments are spins alone, and a site's is that within a sphere whose radius is about 0.4 of its atom's shortest bond.", "The ground state leaves out spin–orbit coupling, which may narrow or close its gap.", "Without spin–orbit coupling, the gap in r²SCAN+rVV10 of a compound of Pb, Bi or Po can be far wider than the real one, as it is in PbTe and Bi₂Te₃."], "caution": "Some of these results are doubtful; see the notes after them.", "structure": {"cell": {"a": 7.668, "b": 13.359, "c": 8.457, "beta": 107.65}, "sites": [["K", "2a", 0, 0, 0], ["K", "4g", 0, 0.3236, 0], ["Bi", "4h", 0, 0.1665, 0.5], ["Ti", "2d", 0, 0.5, 0.5], ["Te", "4i", 0.2636, 0, 0.7077], ["Te", "8j", 0.2225, 0.3445, 0.7042]], "relaxed_in": "r²SCAN+rVV10", "starting_structure": "a calculated one from the Alexandria database"}, "values": {"magnetic_order": "ferromagnetic", "kind_of_order_is_decided_in_this_method": false, "net_moment_μB_per_formula_unit": 1.0, "magnetisation_T": 0.028, "site_moments_μB": {"Ti": 0.94}, "list_of_orders": [{"order": "parallel spins", "energy_meV_per_magnetic_atom": 0}, {"order": "spins opposed in none of the Ti–Ti pairs at 7.67 Å, none at 7.70 Å and all at 8.46 Å", "energy_meV_per_magnetic_atom": 0.3}, {"order": "spins opposed in all of the Ti–Ti pairs at 7.67 Å, half at 7.70 Å and none at 8.46 Å", "energy_meV_per_magnetic_atom": 2.4}, {"order": "spins opposed in all of the Ti–Ti pairs at 7.67 Å, half at 7.70 Å and all at 8.46 Å", "energy_meV_per_magnetic_atom": 2.6}]}, "ground_state": {"method": "r²SCAN+rVV10", "program": "dft", "energy_above_hull_meV_per_atom": 15}, "notes_on_the_results": {"notes": ["By their coarse meshes of k-points, the list's energies can be several meV off.", "The magnetic order is undecided, since the lowest states are too close to rank with confidence. One of them has opposed spins and no net moment, and the values are for another.", "This is the lowest state found from eight collinear starts. The list's distances and energies, per Ti, are from rougher runs with fewer k-points, on the structure relaxed from parallel spins. With the full k-points, and relaxed only where that promised a gain, the best other state lies 0.3 meV per Ti higher. The gap depends on the order: in r²SCAN+rVV10 and on the same k-points, another state, with opposed spins and no net moment, has a gap that is 0.08 eV wider. In the rougher runs, an opposed order at +2.4 meV per Ti has a gap in r²SCAN+rVV10 that is 0.23 eV wider than parallel spins'. The list leaves out further states, from +4.0 up.", "Its bands and formation energy have no values with spin–orbit coupling, since the further runs for that didn't find the crystal's gap again, even without the coupling.", "The sizes of their spin moments in μB with the coupling, and in brackets without it, are: Ti 0.92 (0.94), net 0.98 (1.00) per formula unit."]}}